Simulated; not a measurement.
{"formula": "NiO", "space_group": "Fm-3m", "property": "a calculation that gave no result", "of": {"calculation": "a search for hops in a learned potential", "settings": {"ion": "O", "by": "interstitial"}}, "method": {"name": "a search for hops in a learned potential, for the crystal as relaxed in r²SCAN+U (U = 2.4 eV on Ni)", "program": "UPET 0.3.1, and the DFT code"}, "notes": ["The remaining notes are on the crystal's structure and ground state.", "In our tests on oxides of divalent Mn or Ni, the gap in r²SCAN with a U was mostly too narrow, by up to 1.8 eV.", "r²SCAN+U can choose the wrong magnetic order, or give one to a crystal that really has none."], "caution": "The crystal's structure or ground state is in some doubt; see the notes after the results.", "structure": {"cell": {"a": 4.183}, "sites": [["Ni", "4a", 0, 0, 0], ["O", "4b", 0.5, 0.5, 0.5]], "relaxed_in": "r²SCAN+U (U = 2.4 eV on Ni)", "starting_structure": "a measured one from the Crystallography Open Database"}, "ground_state": {"method": "r²SCAN+U", "program": "dft", "energy_above_hull_meV_per_atom": 0, "magnetic_order": "antiferromagnetic"}, "notes_on_the_results": {"notes": ["No barrier is given for interstitial O, since the search in the learned potential failed to reach the saddle of a hop that may decide the barrier. So DFT had no sound path to calculate. The search ran in the learned potential PET-OMat, in a supercell of 64 atoms that repeats every 8.4 Å, with the crystal's lattice held. The interstitial and its saddles were then relaxed again in a cell of 256 atoms (14.5 Å), whose energies are given. The potential has no notion of charge. The interstitial is at (0.40, 0.40, 0.40), with 3 Ni at 1.90 Å and 1 O at 1.41 Å. Energies are counted from the interstitial's lowest form. The lowest hops are one of 0.71 Å along ⟨111⟩, with its saddle at 0.88 eV; one of 2.42 Å, at 2.03 eV. Of 19 candidate hops, 9 were followed to a saddle, and 7 of those proved to be several hops in a row. As the potential relaxes them, without DFT, the hops that it followed to a saddle cross the crystal in all three directions at 2.03 eV, which is at best an upper limit. That figure doesn't count as a value. Halfway along, and roughly relaxed by the potential in the smaller cell, one hop whose saddle wasn't reached lies at 0.61 eV. The search broke down there, so that is no result. Every barrier, place, length and energy here, but the perfect crystal's, comes from structures that the learned potential relaxed and DFT didn't. Fixed settings of the search for hops, unless a run says otherwise: BFGS relaxes the defect's forms to 0.015 eV/Å or for 150 steps, whichever comes first. A band starts with 5 to 9 images between its ends, and has springs of 1 eV/Å² and the improved tangent. FIRE moves it to 0.3 eV/Å or for 25 steps, and then, with its top image climbing and looser limits for the others, to 0.04 eV/Å or for 80 steps. A band that passes a resting place is split there. A top image that hasn't settled is then moved on its own, by BFGS. A hop is given up if its ends relax to other places, if over 0.12 eV/Å is left on its top image, or if an atom jumps over 2.2 Å between images. In a larger cell BFGS relaxes each form and saddle to 0.01 eV/Å or for 110 steps, with a saddle kept from moving along its band. Any band still running 120 minutes into the search is stopped, and so is any relaxation at 180 minutes. Within one search, any second potential only recalculates the energies, with no atom moved, and its figures aren't given here.", "The remaining notes are on the crystal's structure and ground state.", "The lowest calculated mixture of competing phases rests on the fitted energy of Ni, with which that metal's compounds are usually off by 0.1 eV for each of its atoms, and seldom by over 0.3. Alloys and other metal-rich compounds of Ni are left out in r²SCAN+U, and one of them might lower the mixture."]}, "run_times": {"this_calculation": ["The learned potential PET-OMat, relaxations and nudged elastic bands for an interstitial's hops (65 atoms, at least 9 paths, minima and saddles relaxed again with 257 atoms): 13 min on 16 vCPUs (Intel Xeon)."]}}